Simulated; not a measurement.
{"formula": "Sr2Rh4GeAs3", "space_group": "P-4m2", "property": "relaxed structure and formation energy", "method": {"name": "r²SCAN", "program": "dft", "known_error": "On compounds other than oxides and halides in our tests, it missed measured formation enthalpies by 0.06 eV per atom and volumes by 1.6% on average. Its competing phases and elements may have used any of our builds. Put on one zero, their energies agreed within 0.13 meV per atom in nine of ten, but about one magnetic run in fifty ended in another state."}, "notes": ["A learned potential took the relaxation's first steps, and DFT finished it. No distortion of lower symmetry was looked for, except any that an order of spins or orbitals brings, so the crystal may be unstable against one.", "In our tests the cohesive energies of 22 transition metals missed by 0.4 eV per atom on average, and a compound carries its elements' errors in proportion.", "The states at the Fermi level are averaged over about 0.1 eV.", "A label such as Rh1 counts that element's sites, in the structure's order.", "Our list of phases has no other structure of this formula, so none was compared."], "values": {"formation_energy_eV_per_atom": -0.825, "energy_above_hull_meV_per_atom": 60, "cohesive_energy_eV_per_atom": 4.61, "band_gap_eV": 0.0, "states_at_fermi_level_per_eV_per_atom": 0.49, "unenhanced_sommerfeld_coefficient_mJ_per_K2_per_mol_of_atoms": 1.15, "density_g_per_cm3": 7.88, "volume_Å3_per_atom": 18.63, "magnetic_order": "none", "dimensions_of_bonding": 3, "is_polar": false, "nearest_neighbours_Å": {"Rh–As": 2.48, "Rh–Ge": 2.48, "Sr–Rh": 3.27}, "neighbours": {"Sr": "8 Rh (4 at 3.27 and 4 at 3.37 Å), 6 As (4 at 3.27 and 2 at 3.28 Å) and 2 Ge at 3.28 Å [SrAs₆ trigonal prism; 1 more As at 3.95 Å]", "Rh1 and Rh2": "4 As at 2.53 Å, 4 Rh at 3.02 Å and 4 Sr at 3.37 Å [RhAs₄ tetrahedron, angles 107 to 116°]", "Rh3": "2 Ge at 2.48 Å, 3 As (2 at 2.48 and 1 at 2.50 Å) and 4 Sr at 3.27 Å", "Ge": "4 Rh at 2.48 Å, 4 As at 3.02 Å and 4 Sr at 3.28 Å", "As1": "4 Rh at 2.48 Å, 4 Ge at 3.02 Å and 4 Sr at 3.28 Å", "As2": "5 Rh (1 at 2.50 and 4 at 2.53 Å) and 4 Sr at 3.27 Å"}, "lowest_mixture_of_other_formulas": [{"formula": "SrRh2As2", "space_group": "P2_1/c", "share_of_atoms": 0.75, "formation_energy_eV_per_atom": -0.898, "structure_is_from": "our own calculations"}, {"formula": "SrRh2Ge2", "space_group": "I4/mmm", "share_of_atoms": 0.25, "formation_energy_eV_per_atom": -0.85, "structure_is_from": "the Materials Project"}], "energy_above_that_mixture_meV_per_atom": 60}, "structure": {"cell": {"a": 4.276, "c": 10.186}, "sites": [["Sr", "2g", 0, 0.5, 0.2553], ["Rh", "1a", 0, 0, 0], ["Rh", "1b", 0.5, 0.5, 0], ["Rh", "2g", 0, 0.5, 0.6225], ["Ge", "1c", 0.5, 0.5, 0.5], ["As", "1d", 0, 0, 0.5], ["As", "2g", 0, 0.5, 0.8676]], "relaxed_in": "r²SCAN", "before_relaxation": {"source": "a calculated one from the Alexandria database", "space_group": "P-4m2", "cell": {"a": 4.296, "c": 10.331}, "sites": [["Sr", "2g", 0, 0.5, 0.2555], ["Rh", "1a", 0, 0, 0], ["Rh", "1b", 0.5, 0.5, 0], ["Rh", "2g", 0, 0.5, 0.6243], ["Ge", "1c", 0.5, 0.5, 0.5], ["As", "1d", 0, 0, 0.5], ["As", "2g", 0, 0.5, 0.8674]]}}, "notes_on_the_results": {"notes": ["The hull is built from a list of measured and predicted phases of these elements, in the same method. Most of those were relaxed by a learned potential and then loosely by DFT, which in a few left the potential's cell as it was. Where a further search of such a phase's structure and magnetic order ended lower and lowers the hull, that result counts.", "Through its 6 As, Sr shares faces with 2 Sr, edges with 2 Sr, 9 Rh and 2 Ge, and corners with 8 Sr (Sr–As–Sr 125 to 135°), 10 Rh and 4 Ge. Through their 4 As, Rh1 and Rh2 each share edges with 4 Sr and 4 Rh, and corners with 8 Sr and 8 Rh (Rh–As–Rh 116 to 122°). Through its 3 As, Rh3 shares edges with 5 Sr and 2 Ge, and corners with 2 Sr, 10 Rh (Rh–As–Rh 105 to 122°) and 4 Ge. Through its 4 As, Ge shares edges with 4 Sr, 4 Rh and 4 Ge, and corners with 8 Sr, 8 Rh and 4 Ge (Ge–As–Ge 180°).", "The formation energy is relative to fcc Sr (ferromagnetic in r²SCAN, unlike the real metal; the moments lower that metal by about 8 meV per Sr atom), fcc Rh, diamond Ge and black As (not its usual form).", "No lower state came from starting with parallel or opposed spins."]}, "run_times": {"relaxation_and_ground_state": ["The learned potential PET-MAD, first guess at the structure, which DFT may not use (10 atoms): 10 s on 4 vCPUs (Intel Xeon).", "r²SCAN single point, 9 runs (10 atoms): from 10 s (196 k-points, light settings) to 29 s (192 k-points, spin-polarised, light settings) on 4 vCPUs (AMD EPYC), summing to 2.6 min.", "r²SCAN single point, 3 runs (20 atoms, spin-polarised, light settings): from 20 s (98 k-points) to 45 s (128 k-points) on 16 vCPUs, summing to 91 s.", "r²SCAN relaxation (10 atoms, 196 k-points, 4 steps): 25 s on 4 vCPUs (AMD EPYC).", "r²SCAN single point with band energies (10 atoms, 256 k-points, bands at 126 k-points): 15 s on 16 vCPUs (AMD EPYC).", "Together these used 41 vCPU-minutes."]}}